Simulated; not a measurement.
{"material": "amorphous Y₅₅Hf₄₅ oxynitride with 27% N", "nominal_atomic_percent": {"Hf": 17.86, "N": 16.28, "O": 44.03, "Y": 21.83}, "how_its_cells_were_made": "The learned potential PET-MAD-S 1.6 cooled 6 melts of about 101 atoms (starting temperature 4400 to 4500 K) at 96 to 290 K/ps, with its pressure corrected to DFT's, to 45% of their starting temperature, and then to 300 K in a few ps. VASP, in r²SCAN+rVV10 without spin, then relaxed each glass's atoms and volume at 0 K. Springs kept the hot anions from pairing. So fast a quench leaves more disorder than a real glass has, and the composition may really crystallise or unmix.", "cell": "Number 3 of 6. One cell's values scatter about the glass's.", "atoms_in_the_cell": {"Hf": 18, "N": 16, "O": 45, "Y": 22}, "structure": {"method": "A learned potential's quench, last relaxed in r²SCAN+rVV10 by our DFT code.", "cubic_cell_side_angstrom": 11.181, "positions_angstrom": {"Hf": [[0.55, 8.73, 3.25], [3.08, 8.29, 1.32], [4.65, 10.0, 9.48], [1.55, 3.03, 5.24], [2.45, 7.13, 5.2], [0.83, 6.22, 0.58], [11.15, 9.25, 9.49], [8.21, 9.91, 3.7], [4.27, 4.94, 6.08], [7.28, 10.58, 7.8], [9.42, 1.92, 8.82], [6.82, 2.26, 6.22], [5.24, 7.87, 3.77], [8.36, 7.61, 9.29], [0.28, 2.99, 0.55], [10.59, 5.61, 9.18], [0.95, 3.37, 8.42], [5.63, 10.28, 1.64]], "N": [[9.89, 6.29, 10.96], [2.18, 5.06, 4.87], [2.5, 7.51, 3.15], [10.28, 3.55, 9.88], [4.09, 8.69, 5.28], [8.04, 2.96, 7.83], [1.19, 4.46, 1.54], [10.97, 2.12, 7.35], [3.43, 6.52, 7.01], [5.07, 8.16, 1.73], [10.97, 7.04, 2.2], [4.9, 5.83, 4.17], [1.33, 5.18, 9.82], [7.96, 3.32, 4.85], [7.59, 8.53, 7.66], [3.07, 6.42, 0.56]], "O": [[4.55, 5.17, 9.69], [9.44, 9.67, 5.29], [4.2, 1.97, 10.12], [4.11, 0.13, 2.9], [6.15, 5.8, 6.57], [7.31, 7.79, 4.17], [4.54, 4.01, 1.5], [3.95, 10.14, 0.24], [11.18, 10.95, 10.53], [1.61, 9.82, 1.88], [8.64, 5.78, 8.19], [10.89, 3.72, 4.74], [0.13, 4.92, 7.36], [9.3, 8.99, 10.55], [6.05, 1.15, 8.07], [5.06, 10.07, 7.39], [0.6, 9.84, 7.67], [6.14, 9.97, 3.6], [7.19, 0.19, 5.87], [10.33, 7.65, 8.4], [7.59, 5.73, 1.92], [2.95, 10.94, 8.86], [4.59, 8.11, 9.2], [1.45, 8.28, 10.38], [0.43, 7.49, 5.1], [7.58, 9.6, 1.53], [1.26, 9.98, 4.8], [2.56, 3.33, 7.08], [5.33, 1.94, 4.85], [8.67, 0.49, 2.94], [9.27, 5.95, 5.09], [5.27, 3.45, 7.13], [7.01, 6.63, 10.31], [9.88, 9.38, 2.57], [6.06, 1.04, 1.27], [8.57, 1.3, 10.6], [9.17, 11.15, 8.02], [9.74, 3.11, 1.63], [1.62, 2.38, 10.16], [0.31, 1.33, 4.56], [1.08, 1.39, 1.47], [6.76, 3.83, 10.63], [3.04, 0.67, 6.02], [6.53, 10.49, 9.85], [2.77, 2.61, 3.69]], "Y": [[6.61, 4.73, 8.57], [5.02, 10.96, 5.14], [9.25, 10.91, 0.72], [9.44, 7.75, 6.28], [9.47, 4.15, 6.47], [6.39, 1.68, 10.38], [2.95, 6.65, 9.26], [3.94, 1.72, 7.9], [7.27, 5.47, 4.21], [8.93, 7.59, 1.4], [11.17, 5.64, 3.9], [8.59, 4.42, 0.33], [2.07, 0.29, 10.98], [2.58, 9.96, 6.77], [1.94, 0.44, 3.36], [5.53, 6.0, 0.55], [9.58, 2.29, 3.62], [5.39, 7.81, 7.07], [3.09, 5.14, 2.77], [3.28, 3.86, 10.85], [4.89, 2.2, 2.79], [10.76, 0.02, 6.26]]}}, "density": {"method": "The volume that VASP's r²SCAN+rVV10 gave after the learned potential's quench.", "known_error": "It was 4% from the measured density (root mean square) in 45 oxide glasses and dense films.", "g_per_cm3": 7.26}, "thermal_conductivity": {"method": "Calculated by the harmonic theory of Allen and Feldman, in r²SCAN+rVV10 without spin, by our plane-wave PAW DFT code. That relaxed the cell's atoms again at its volume, to 0.003 eV/Å, and found its force constants by perturbation theory, at 500 eV and Γ. They were interpolated to 4×4×4 wavevectors, with the long-ranged forces of the Born charges. A mode's diffusivity sums its couplings to the others by the heat flux, and we gave that sum's delta function a Gaussian's standard deviation of 1 meV, which is four spacings of the lower half of the modes. The modes have Bose–Einstein statistics, and the structure is frozen at every temperature. Anharmonicity, the long free paths of sound waves, any electrons' heat and a film's interfaces are left out.", "known_error": "It usually reads low, and it failed its check on films. For about 55 bulk oxide glasses at room temperature, it gave a median 0.8 of the measured value, and 0.65 to 1.1 for eight in ten. About a quarter of those were measured as diffusivities, which we multiplied by our own heat capacities. For 19 oxide and nitride films the median was 0.8 too, but that range was 0.5 to 1.6, and it predicted the changes between one laboratory's films no better than assuming none. In–Zn and In–Ga–Zn oxides read 0.45 to 0.75, and no oxide of Hf or Zr could be checked. Other temperatures are nearly unchecked, and the cold values can be much lower still, as Si₃N₄'s was at 100 K.", "at_300_k_w_per_m_k": 0.821, "along_x_y_and_z_at_300_k_w_per_m_k": [0.815, 0.852, 0.796], "by_temperature_w_per_m_k": {"100 K": 0.441, "150 K": 0.588, "200 K": 0.695, "250 K": 0.769, "300 K": 0.821, "400 K": 0.884, "500 K": 0.918, "600 K": 0.938}}, "dielectric_response": {"method": "Perturbation theory in r²SCAN+rVV10 by our DFT code, on a shifted 2×2×2 mesh, with the ions' part from the harmonic modes at Γ. One soft mode can dominate that part in a cell.", "known_error": "These weren't themselves checked against measurements. In 356 oxide cells both constants were a median 2% above those of a method in VASP, whose static constant erred by about 25% against measured oxides. That one was 1.6 to 1.8 times too high for five of nine films with much La or Zr, and only 0.4 to 0.6 of the four highest measured constants, those of Nb₂O₅, SrTa₂O₆, LaLuO₃ and a bismuth borate.", "electronic_dielectric_constant": 4.86, "static_dielectric_constant": 21.9, "mean_born_charges_e": {"Hf": 4.47, "N": -3.05, "O": -2.57, "Y": 3.82}}, "notes_on_the_results": {"remarks": ["1 of the 6 melts showed Bragg peaks at first, and ended amorphous only when cooled again, faster."]}, "run_times": ["r²SCAN+rVV10 relaxation, perturbation theory with a field and Allen–Feldman sums in our DFT code (101 atoms): 1,544 s on 16 vCPUs (AMD EPYC)."]}